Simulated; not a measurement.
{"formula": "Ba6Au2As", "space_group": "Pnnm", "property": "Mössbauer parameters", "of": {"nucleus": "197Au"}, "method": {"name": "r²SCAN", "program": "dft", "known_error": "Those of linear gold(I) were 11 to 38% too small, and those of square-planar gold(III) up to 1.9 mm/s off, most of all where the measured one is near zero."}, "notes": ["Spin–orbit coupling is left out, which can move the gradients at and beside Au. In our tests it moved some heavy elements' by next to nothing, and Bi's in Bi₂Se₃ by over half.", "The line was fitted to shifts from −1.47 to +2.45 mm/s, so one outside that range may be further off."], "structure": {"cell": {"a": 7.777, "b": 8.265, "c": 13.979}, "sites": [["Ba", "4g", 0.2253, 0.1682, 0], ["Ba", "8h", 0.2356, 0.6662, 0.1642], ["Au", "4e", 0, 0, 0.176], ["As", "2c", 0, 0.5, 0]], "relaxed_in": "r²SCAN", "starting_structure": "a calculated one from the Alexandria database"}, "values": {"sites": {"Au": {"isomer_shift_mm_per_s": null, "quadrupole_splitting_mm_per_s": 0.77, "Vzz_1e21_V_per_m2": 7.22, "asymmetry": 0.04, "Vzz_axis": "at 48° to its shortest bond (to Ba)"}}}, "ground_state": {"method": "r²SCAN", "program": "dft", "energy_above_hull_meV_per_atom": 55, "magnetic_order": "none", "kind_of_order_is_decided_in_this_method": false}, "notes_on_the_results": {"notes": ["The parameters are for atoms at rest. Velocities are for the γ ray of 77.3 keV. The splitting has the sign of eQVzz, for the ground level's tabulated quadrupole moment Q of +547 mb (Stone, IAEA, INDC(NDS)-0833, 2021).", "At Au the isomer shift comes out as +8.31 mm/s.", "By Löwdin's projections in the DFT code, Au's d orbitals hold 9.71 electrons, and dxy + dx²−y² − (dxz + dyz)/2 − dz² is 0.00, with z along the axis of Vzz. These counts move charge from anions to cations, so they compare only between sites with like neighbours, and to about 0.03 electron. A positive imbalance makes Vzz more positive, but uneven p orbitals, which aren't counted, often outweigh it.", "The isomer shift is against a source in Pt, from the density at the nucleus by a straight line that is fitted to the measured shifts of 12 sites. It misses those by nearly a fifth of their range, so the shift isn't given as a value."]}, "run_times": {"this_property": ["r²SCAN single point with electric field gradients (18 atoms, 216 k-points): 6.7 min on 4 vCPUs (Intel Xeon).", "r²SCAN single point with electric field gradients on a coarser k-mesh as a check (18 atoms, 108 k-points): 2.6 min on 4 vCPUs (Intel Xeon).", "r²SCAN single point (18 atoms, 108 k-points): 62 s on 16 vCPUs (Intel Xeon).", "Together these used 54 vCPU-minutes."]}}